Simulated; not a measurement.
{"formula": "Rb3HgZn2F9", "space_group": "P-3m1", "property": "orbital make-up of the electronic states", "method": {"name": "r²SCAN, with Löwdin's projections of the states", "program": "our DFT code", "known_error": "In our tests on 61 crystals, our DFT code and VASP agreed within 0.05 eV on a centre and 1 point on a share nine times in ten, but another choice of orbitals often changes a share by 10 to 60% of itself, and typically moves a centre by 0.1 eV, or by 0.3 for an early metal's d and 0.7 for a metal's p."}, "notes": ["Our DFT code projects the states on free atoms' orbitals, made orthogonal by Löwdin's method, and our own script averages over energy, so counts and shares are approximate.", "A shell's centre is the mean energy of the middle 80% of its filled states, over all its element's atoms, and its marks are the means around their 10% and 90% points. Its count includes its share of the bonds, so a formally empty shell has one too.", "What a shell has below the lowest energy that is counted, as in the 2s bands of N, O and F, is left out, so its count can be short.", "In our tests against measurement (in arXiv:1505.05245 and arXiv:2007.11150), r²SCAN put the d states of Zn and Cd 1.6 to 3.2 eV too high.", "Energies are from the valence-band top, and states are counted down to −12 eV, or −17 for Rb 4p, Hg 5d and Zn 3d. A shell may have gaps between its marks, so its centre is a mean and needn't be a level. Weight in a distant band can pull a mark far out, and the centre too.", "The shares of the highest filled and the lowest empty state are means over any states that are degenerate with them. Those within 0.3 eV can differ, since a flatter band nearby can outweigh that state.", "These states are calculated without spin–orbit coupling, which would split Hg 5d and Rb 4p.", "The remaining notes are on the crystal's structure and ground state.", "The gap of a halide in r²SCAN is typically 25 to 35% too narrow, by our tests."], "caution": "Some of these results are doubtful; see the notes after them.", "values": {"filled_shells": {"Rb 4p": {"electrons_per_atom": 6.0, "centre_eV": -8.19, "lower_mark_eV": -8.4, "upper_mark_eV": -7.8}, "Hg 5d": {"electrons_per_atom": 9.9, "centre_eV": -4.29, "lower_mark_eV": -5.8, "upper_mark_eV": -1.5}, "Zn 3d": {"electrons_per_atom": 10.0, "centre_eV": -3.45, "lower_mark_eV": -4.9, "upper_mark_eV": -1.5}, "F 2p": {"electrons_per_atom": 5.8, "centre_eV": -2.62, "lower_mark_eV": -5.0, "upper_mark_eV": -1.5}}, "shares_within_0.3_eV_of_the_valence_band_top_percent": {"F 2p": 61, "Zn 3d": 23, "Hg 5d": 15, "the rest": 1}, "shares_within_0.3_eV_of_the_conduction_band_bottom_percent": {"F 2p": 10, "the rest": 90}, "shares_of_the_highest_filled_state_percent": {"F 2p": 62, "Zn 3d": 23, "Hg 5d": 15}, "shares_of_the_lowest_empty_state_percent": {"F 2p": 6, "the rest": 94}}, "structure": {"cell": {"a": 5.98, "c": 7.387}, "sites": [["Rb", "1a", 0, 0, 0], ["Rb", "2d", "1/3", "2/3", 0.3326], ["Hg", "1b", 0, 0, 0.5], ["Zn", "2d", "1/3", "2/3", 0.8488], ["F", "3e", 0.5, 0, 0], ["F", "6i", 0.1768, 0.8232, 0.685]], "relaxed_in": "r²SCAN", "starting_structure": "a calculated one from the Alexandria database"}, "ground_state": {"method": "r²SCAN", "program": "our DFT code", "energy_above_hull_meV_per_atom": 2, "magnetic_order": "none"}, "notes_on_the_results": {"notes": ["The highest energy at which Rb 4p holds most of the states is −7.91 eV, and the next band begins 1.85 eV above that.", "The rest of the states lies in shells that aren't named, such as most elements' outer s, or in no orbital, as between the atoms. At the conduction-band bottom it is so large that the named shells are a poor description. Most metals' empty p shells aren't projected on, so their neighbours' counts and shares take in part of that weight."]}, "run_times": {"this_property": ["Our DFT code, r²SCAN single point with density of states (15 atoms, 100 k-points, 968-point k-mesh for the density of states): 16 s on 16 vCPUs (Intel Xeon)."]}}